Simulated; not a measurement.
{"series": "P(CH3)3* → P(CH3)2* + CH3*, on the clean faces of conductors", "what_changes": "the face", "about": "These values are gathered from the members' own records, and the series may have further members that aren't given here. A pair of members is compared in the methods that have both. The methods disagree on it if two put it in opposite orders, each by more than any stated margin, and it's otherwise too close to tell if one is within that margin. Signs are counted likewise. A percentage is null where the mean size is within the margin. Agreement between methods doesn't show that they're right.", "quantities": [{"quantity": "the reaction's energy, in eV", "methods_and_checks": ["Plane-wave PAW DFT. rev-vdW-DF2 made the structures and vibrations, from starts that learned potentials proposed, and r²SCAN+rVV10, optB88-vdW and RPBE are single points on those structures. optB88-vdW is close kin to rev-vdW-DF2, so their agreement shows little, and RPBE has no dispersion, so it binds large fragments too weakly. A star marks what is adsorbed. Each fragment is alone in its cell on a clean face, where a film that grows is crowded and rough. Energies are electronic, with no zero-point energy unless they say so. Against 9 binding energies of H, O and small molecules on Ru, Rh and Ir, derived from measurements, the mean absolute error was 0.33 eV (29% of the mean size) in rev-vdW-DF2, 0.49 (43%) in r²SCAN+rVV10, 0.33 (29%) in optB88-vdW and 0.29 (25%) in RPBE. In rev-vdW-DF2, all of them were too strong. RPBE's error is mostly that of NH₃ and two alkanes, which it binds too weakly or not at all. In rev-vdW-DF2, 7 differences between them of over 0.2 eV (0.61 on average) were 25% off, and 100% had the right sign. So rev-vdW-DF2 missed our pass mark (0.2 eV and 25%, with differences under 50% off and 85% right in sign). Trends between faces are barely tested. No measured case had a halogen, a precursor or a large ligand, or was on Mo or a compound."], "members": [{"member": "Cu(111)", "rev-vdW-DF2": 0.85, "r²SCAN+rVV10": 0.63, "optB88-vdW": 0.95, "RPBE": 1.01}, {"member": "η₂-CuAl(001)", "rev-vdW-DF2": -0.59, "r²SCAN+rVV10": -0.48, "optB88-vdW": -0.68, "RPBE": -0.58}, {"member": "θ-CuAl₂(001)", "rev-vdW-DF2": -0.2, "r²SCAN+rVV10": -0.12, "optB88-vdW": -0.27, "RPBE": -0.29}, {"member": "θ-CuAl₂(101)", "rev-vdW-DF2": -0.06, "r²SCAN+rVV10": -0.16, "optB88-vdW": -0.1, "RPBE": -0.01}], "agreement": {"margin": 0.05, "all methods but RPBE": {"on_each_member's_sign": {"agree": 4, "disagree": 0}, "on_each_pair's_order": {"agree": 5, "disagree": 0, "too_close_to_tell": 1}}, "all methods": {"on_each_member's_sign": {"agree": 3, "disagree": 0, "too_close_to_tell": 1}, "on_each_pair's_order": {"agree": 5, "disagree": 0, "too_close_to_tell": 1}}, "r²SCAN+rVV10 against rev-vdW-DF2": {"on_each_member's_sign": {"agree": 4, "disagree": 0}, "on_each_pair's_order": {"agree": 5, "disagree": 0, "too_close_to_tell": 1}, "mean_difference": -0.0325, "mean_absolute_difference_as_percent_of_the_mean_size": 30.0, "mean_absolute_difference_in_changes_between_members_as_percent_of_their_mean_size": 26.2}, "optB88-vdW against rev-vdW-DF2": {"on_each_member's_sign": {"agree": 4, "disagree": 0}, "on_each_pair's_order": {"agree": 6, "disagree": 0}, "mean_difference": -0.025, "mean_absolute_difference_as_percent_of_the_mean_size": 17.6, "mean_absolute_difference_in_changes_between_members_as_percent_of_their_mean_size": 13.5}, "RPBE against rev-vdW-DF2": {"on_each_member's_sign": {"agree": 3, "disagree": 0, "too_close_to_tell": 1}, "on_each_pair's_order": {"agree": 6, "disagree": 0}, "mean_difference": 0.0325, "mean_absolute_difference_as_percent_of_the_mean_size": 18.2, "mean_absolute_difference_in_changes_between_members_as_percent_of_their_mean_size": 17.7}}}, {"quantity": "the barrier, as the rise from the reactants to the highest of them, the top and the products, in eV", "methods_and_checks": ["Plane-wave PAW DFT. rev-vdW-DF2 made the structures and vibrations, from starts that learned potentials proposed, and r²SCAN+rVV10, optB88-vdW and RPBE are single points on those structures. optB88-vdW is close kin to rev-vdW-DF2, so their agreement shows little, and RPBE has no dispersion, so it binds large fragments too weakly. A star marks what is adsorbed. Each fragment is alone in its cell on a clean face, where a film that grows is crowded and rough. Energies are electronic, with no zero-point energy unless they say so. Against 15 barriers of small molecules on Ru, Rh, Ir and NiAl, derived from measurements (three are those of functionals that match molecular beams, one of them RPBE), the mean absolute error was 0.41 eV (46% of the mean size) in rev-vdW-DF2, 0.50 (55%) in r²SCAN+rVV10, 0.35 (39%) in optB88-vdW and 0.16 (18%) in RPBE. On average rev-vdW-DF2 put the 7 from the gas 0.56 eV (77%) too low, the 5 splittings on the surface 0.29 eV (31%) too low and the 3 recombinations 0.28 eV (22%) too high. In rev-vdW-DF2, 29 differences between them of over 0.2 eV (0.87 on average) were 58% off, and 86% had the right sign. So rev-vdW-DF2 missed our pass mark (0.2 eV and 25%, with differences under 50% off and 85% right in sign). RPBE met it. Trends between faces are barely tested. No measured case had a halogen, a precursor or a large ligand, or was on Mo or a silicide."], "members": [{"member": "Cu(111)", "rev-vdW-DF2": 1.66, "r²SCAN+rVV10": 1.66, "optB88-vdW": 1.71, "RPBE": 1.84}, {"member": "η₂-CuAl(001)", "rev-vdW-DF2": 1.73, "r²SCAN+rVV10": 1.98, "optB88-vdW": 1.69, "RPBE": 1.86}, {"member": "θ-CuAl₂(001)", "rev-vdW-DF2": 1.59, "r²SCAN+rVV10": 1.73, "optB88-vdW": 1.61, "RPBE": 1.74}, {"member": "θ-CuAl₂(101)", "r²SCAN+rVV10": 1.9, "optB88-vdW": 1.81, "RPBE": 2.01}]}]}